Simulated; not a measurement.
{"about": "The threshold displacement energy is the least kinetic energy that one atom of a crystal has to be given for a defect to be left behind. It decides which ions and electrons damage the crystal in plasma etching, ion implantation and electron microscopy, and it depends strongly on the direction of the kick.", "case": "Si, bonded to 4 Ge, in SiGe (zinc blende structure), kicked in one direction (random direction 3, along [−1 −0.72 0.65], 11° from pointing at a bonded neighbour)", "series": ["Displacing Si, bonded to 4 Ge, in SiGe (zinc blende structure), as the kick's direction (indexed in cubic axes) changes", "Displacing an atom A, bonded to 4 X, in crystals AX of the zinc blende structure, with the kick's direction fixed (random direction 3, along [−1 −0.72 0.65], 11° from pointing at a bonded neighbour), as the crystal changes"], "method": "Born–Oppenheimer molecular dynamics in r²SCAN, in VASP (plane waves to 300 eV, the PAW files Si, Ge, one mean-value k-point, no spin, and Gaussian smearing of 0.1 eV), in a cell of 144 atoms at the lattice constants of r²SCAN. One atom of the relaxed crystal is given the kick, and our own velocity Verlet integrator moves the atoms on VASP's forces. Friction on the half of the atoms that lie farthest from the kick stands in for the rest of the crystal. A trajectory ends once every atom is back on a site of its own element, though not necessarily its first one, or once the damage has stopped changing. What is left is then relaxed, and counts as damage if an atom is still out of place and the cell lies over 0.5 eV above the perfect one. The kick is raised in strides of 20%, or more while no atom gets far, and the first stride that leaves damage is halved. Where an atom first went over 1.8 bonds and came back, at under two thirds of the threshold, the kicks 9.5% on either side are tried too. This ordered crystal stands in for the alloy in chips, which is random.", "limits": "The nuclei are classical and start at rest, with no thermal or zero-point motion, which would blur the threshold. The electrons stay in their lowest state without spin, so excited states and doping play no part. The cell as a whole is neutral, though a vacancy and an interstitial in it can take opposite charges. Damage counts as lasting if it's still there at the end, however small the barrier to its healing, so much of it may not survive at room temperature. A stronger kick doesn't always leave more damage, and a narrow window of damage can be missed between the kicks that were tried, or below them.", "tests_of_the_method": "The cell's size, the friction and the rules for ending a trajectory were tested without DFT, on 180 thresholds in eight classical models of Si, diamond, SiC, GaN, CdTe, quartz and MgO, against longer runs in cells of about 4,000 atoms with no friction, and with the damage relaxed in both. Of the thresholds for any damage, 60% were the same and 86% within 20%, but 8% differed by over a factor of 1.5, and those for a vacancy and an interstitial did about as well. In the same models a search in steps of 9.5% found a lower window of damage in a tenth of the cases, a median 30% lower. The PAW files' errors at short range are from two free atoms' energy in r²SCAN, in VASP at 400 eV, less that with all electrons, in PySCF. Of 24 relaxed vacancy–interstitial pairs that were drawn at random (in Al2O3, AlN, GaAs, Ge, MgO, Si3N4, SiC, SiGe, SiO2), and run for 0.5 ps at about 250 K, 24 lasted. ", "lab_check": "In tetrahedral semiconductors this method passed its check against measurements. It sets r²SCAN's least threshold for a vacancy and an interstitial, over 10 to 16 directions, against one study's least threshold for each atom, as measured by irradiation with electrons: Si in Si, 10.4 against 12.9 eV (−19%, Loferski and Rappaport, Phys. Rev. 111, 432 (1958)); Ge in Ge, 9.52 against 14.5 eV (−34%, Loferski and Rappaport, Phys. Rev. 111, 432 (1958)); C in diamond, 31.1 against 35 eV (−11%, Phys. Rev. B 14, 3690 (1976)); C in SiC (3C), 18 against 21 eV (−14%, Limoge, C. R. Physique 9, 370 (2008)); As in GaAs, 10.4 against 10 eV (+4%, Barry et al., IEEE Trans. Nucl. Sci. 37, 1726 (1990)); P in InP, 10.4 against 8 eV (+30%, Massarani and Bourgoin, Phys. Rev. B 34, 2470 (1986)); Ga in GaN, 23.7 against 19 eV (+25%, IEEE Trans. Nucl. Sci. (2002)). The median error is 19%, against a pass mark of 25%. Of the 13 pairs whose measured values differ by a factor of 1.5 or more, 11 are in the right order, against a mark of 80%, and the error in their log ratios is 32% of those ratios' size, against a mark of 50%. Our rule for an empty site was changed after InP's first results had been seen. That is 7 of the 14 atoms that were planned, and the rest were left out for their cost and their little use in chips. Indium in InP wasn't among them, as its two measurements disagree (3 to 4 eV, and 6.7), but our 10.4 eV is at least 55% over both, and with 6.7 the pairs' order would just miss its mark. Our damage may be among any element and has to last only a picosecond or less, whereas a measurement is put down to one element, and sees only defects that last far longer.", "crystal_in_r²SCAN": {"name": "SiGe (zinc blende structure)", "axes_in_which_directions_are_indexed_Å": {"a": [5.553, 0.0, 0.0], "b": [0.0, 5.553, 0.0], "c": [0.0, 0.0, 5.553]}, "volume_per_atom_Å³": 21.41, "masses_Da": {"Si": 28.08, "Ge": 72.63}, "shortest_distance_between_the_supercell's_images_Å": 16.2, "the_struck_atom's_bonds_Å": {"Ge": [2.4, 2.4, 2.4, 2.4]}, "the_struck_atom's_Bader_charge": 0.37, "mean_Bader_charges": {"Si": 0.37, "Ge": -0.37}}, "direction": {"name": "random direction 3, along [−1 −0.72 0.65], 11° from pointing at a bonded neighbour", "unit_vector": [-0.719, -0.515, 0.467], "atoms_near_its_line": [{"element": "Ge", "ahead_Å": 2.36, "aside_Å": 0.46}, {"element": "Si", "ahead_Å": 3.29, "aside_Å": 2.14}, {"element": "Si", "ahead_Å": 3.43, "aside_Å": 1.92}]}, "threshold_displacement_energy_in_r²SCAN": {"for_any_lasting_damage": {"eV": 19.7, "between_eV": [18.8, 20.6]}, "for_a_vacancy_and_an_interstitial": {"eV": 19.7, "between_eV": [18.8, 20.6]}, "about": "Each is the middle of the two kicks that it lies between. The second needs an empty site: one that is left over when as many sites as possible are each given an atom of their own, within 0.8 of their shortest bond, or 0.65 for an atom of another element that has a nearer site. The second is usually sought up to three times the first, or 153 eV. The first also counts switched bonds and swapped atoms, if they cost over 0.5 eV. Either counts damage among any of the crystal's elements, and not only the struck one."}, "kicks_tried_in_r²SCAN": [{"kick_eV": 6.91, "outcome": "no damage: the crystal healed", "farthest_move_of_the_struck_atom_Å": 0.82, "most_kinetic_energy_of_another_atom_eV": 3.3, "fs": 275, "steps": 69, "drift_in_energy_as_percent_of_the_kick": 0.3}, {"kick_eV": 8.29, "outcome": "no damage: the crystal healed", "farthest_move_of_the_struck_atom_Å": 0.97, "most_kinetic_energy_of_another_atom_eV": 4.1, "fs": 281, "steps": 73, "drift_in_energy_as_percent_of_the_kick": 0.2}, {"kick_eV": 9.95, "outcome": "no damage: the crystal healed", "farthest_move_of_the_struck_atom_Å": 1.1, "most_kinetic_energy_of_another_atom_eV": 5.0, "fs": 282, "steps": 77, "drift_in_energy_as_percent_of_the_kick": 0.0}, {"kick_eV": 11.9, "outcome": "no damage: the crystal healed", "farthest_move_of_the_struck_atom_Å": 1.21, "most_kinetic_energy_of_another_atom_eV": 6.1, "fs": 298, "steps": 85, "drift_in_energy_as_percent_of_the_kick": 0.2}, {"kick_eV": 14.3, "outcome": "no damage: the crystal healed", "farthest_move_of_the_struck_atom_Å": 1.27, "most_kinetic_energy_of_another_atom_eV": 7.5, "fs": 319, "steps": 98, "drift_in_energy_as_percent_of_the_kick": 0.1}, {"kick_eV": 17.2, "outcome": "no damage: the crystal healed", "farthest_move_of_the_struck_atom_Å": 1.99, "most_kinetic_energy_of_another_atom_eV": 9.3, "fs": 855, "steps": 214, "drift_in_energy_as_percent_of_the_kick": 0.3}, {"kick_eV": 18.8, "outcome": "no damage: the crystal healed, after 2 Si atoms had changed places", "farthest_move_of_the_struck_atom_Å": 4.71, "most_kinetic_energy_of_another_atom_eV": 10.2, "fs": 988, "steps": 236, "drift_in_energy_as_percent_of_the_kick": 0.3}, {"kick_eV": 20.6, "outcome": "damage (empty sites: 1 Si; atoms between sites or sharing one: 1 Ge; atoms on another element's site: 1 Si)", "farthest_move_of_the_struck_atom_Å": 2.92, "most_kinetic_energy_of_another_atom_eV": 11.3, "stored_energy_eV": 6.91, "fs": 744, "steps": 185, "drift_in_energy_as_percent_of_the_kick": 0.3}], "course_of_the_weakest_damaging_kick_in_r²SCAN": {"kick_eV": 20.6, "columns": ["fs", "the struck atom's distance from its site, Å", "its kinetic energy, eV", "the cell's potential energy, eV"], "rows": [[3.82, 0.45, 18.64, 1.93], [4.81, 0.56, 17.2, 3.34], [8.17, 0.88, 8.86, 11.05], [11.24, 1.05, 2.08, 14.81], [16.81, 1.03, 4.82, 4.91], [26.01, 0.93, 4.36, 5.28], [36.88, 0.81, 2.15, 6.88], [56.29, 0.39, 1.74, 10.35], [82.65, 0.33, 1.28, 12.83], [123.21, 1.5, 1.88, 15.5], [186.91, 2.65, 0.3, 14.33], [279.3, 2.67, 0.45, 13.79], [413.69, 1.88, 0.75, 12.42], [621.56, 2.31, 0.05, 12.3]], "highest_potential_energy": {"eV": 16.42, "as_percent_of_the_kick": 80, "fs": 133.8, "the_struck_atom's_distance_from_its_site_Å": 1.81}, "most_kinetic_energy_of_another_atom": {"element": "Ge", "eV": 11.27, "fs": 20.6}, "closest_approaches_Å": {"Ge–Ge": 2.27, "Ge–Si": 1.51, "Si–Si": 1.95}, "error_of_the_PAW_files_for_two_free_atoms_that_close_as_percent_of_the_kick": {"Ge–Si": 0.9}}, "what_it_leaves_in_r²SCAN": {"kick_eV": 20.6, "the_struck_atom_ends": "on a site of Ge, 2.1 Å from its start", "empty_sites": [{"element": "Si", "from_the_struck_atom's_site_Å": 0.0}], "atoms_out_of_place": 2, "those_atoms": [{"atom": "another Ge (number 57)", "moved_Å": 4.79, "nearest_site": "Si", "from_that_site_Å": 2.39, "from_the_nearest_empty_site_or_its_periodic_image_Å": 7.19, "neighbours_Å": [["Si", 2.51], ["Si", 2.52], ["Si", 2.52], ["Si", 2.53], ["Ge", 2.86], ["Ge", 2.87], ["Ge", 2.87], ["Ge", 2.88]]}, {"atom": "the struck Si (number 0)", "moved_Å": 2.08, "nearest_site": "Ge", "from_that_site_Å": 0.36, "from_the_nearest_empty_site_or_its_periodic_image_Å": 2.08, "neighbours_Å": [["Si", 2.34], ["Si", 2.39], ["Si", 2.39]]}], "atoms_that_took_a_like_atom's_site": 0, "stored_energy_eV": 6.91, "stored_as_percent_of_the_kick": 34}, "energies_by_method": {"about": "Single points in VASP, without spin, on the r²SCAN structures from the kick of 20.6 eV, each less the perfect cell's energy in the same method. They show how far the methods agree on the energies behind the threshold, and aren't thresholds themselves.", "potential_energy_of_its_highest_frame": {"r²SCAN": {"eV": 16.42}, "PBEsol": {"eV": 14.03, "percent_over_r²SCAN": -14.6}, "RPBE": {"eV": 14.8, "percent_over_r²SCAN": -9.9}, "HSE06": {"eV": 16.84, "percent_over_r²SCAN": 2.5}, "with_other_settings": {"r²SCAN on four k-points": {"eV": 16.3, "percent_over_r²SCAN": -0.8}}, "the_methods_agree_on_its_sign": true}, "energy_stored_in_the_relaxed_damage": {"r²SCAN": {"eV": 6.91}, "PBEsol": {"eV": 5.42, "percent_over_r²SCAN": -21.5}, "RPBE": {"eV": 5.56, "percent_over_r²SCAN": -19.6}, "HSE06": {"eV": 7.18, "percent_over_r²SCAN": 3.8}, "with_other_settings": {"r²SCAN on four k-points": {"eV": 6.88, "percent_over_r²SCAN": -0.4}}, "the_methods_agree_on_its_sign": true}, "spin": "In r²SCAN, a start from parallel moments on the atoms around the damage finds no lower state with spin."}, "projectiles_from_r²SCAN's_threshold_for_any_damage": {"about": "The least energy with which each could hand a free atom of this element 19.7 eV, in one head-on collision. These aren't a real ion's thresholds: it loses energy on its way in and pushes on several atoms at once, but in a compound can hand on more by way of another element's atom.", "ions_eV": {"H": 147.0, "He": 45.1, "B": 24.5, "F": 20.5, "Ar": 20.3, "As": 24.8, "Xe": 33.9}, "electron_keV": 209.0}, "structures": {"about": "Lengths are in Å, positions are Cartesian, and atoms are counted from 0.", "primitive_cell": {"symbols": ["Si", "Ge"], "cell": [[0.0, 2.7765, 2.7765], [2.7765, 0.0, 2.7765], [2.7765, 2.7765, 0.0]], "positions": [[5.5531, 2.7765, 2.7765], [1.3883, 1.3883, 1.3883]]}, "struck_atom_of_the_primitive_cell": 0, "supercell_in_primitive_vectors": [[-5, 2, 2], [-2, 5, -1], [2, 1, -5]], "struck_atom_of_the_supercell": {"number": 0, "starts_at": [19.436, -8.33, 0.0]}, "supercell_after_the_kick_of_20.6_eV": {"symbols": ["Si", "Ge", "Si", "Ge", "Si", "Ge", "Si", "Ge", "Si", "Ge", "Si", "Ge", "Si", "Ge", "Si", "Ge", "Si", "Ge", "Si", "Ge", "Si", "Ge", "Si", "Ge", "Si", "Ge", "Si", "Ge", "Si", "Ge", "Si", "Ge", "Si", "Ge", "Si", "Ge", "Si", "Ge", "Si", "Ge", "Si", "Ge", "Si", "Ge", "Si", "Ge", "Si", "Ge", "Si", "Ge", "Si", "Ge", "Si", "Ge", "Si", "Ge", "Si", "Ge", "Si", "Ge", "Si", "Ge", "Si", "Ge", "Si", "Ge", "Si", "Ge", "Si", "Ge", "Si", "Ge", "Si", "Ge", "Si", "Ge", "Si", "Ge", "Si", "Ge", "Si", "Ge", "Si", "Ge", "Si", "Ge", "Si", "Ge", "Si", "Ge", "Si", "Ge", "Si", "Ge", "Si", "Ge", "Si", "Ge", "Si", "Ge", "Si", "Ge", "Si", "Ge", "Si", "Ge", "Si", "Ge", "Si", "Ge", "Si", "Ge", "Si", "Ge", "Si", "Ge", "Si", "Ge", "Si", "Ge", "Si", "Ge", "Si", "Ge", "Si", "Ge", "Si", "Ge", "Si", "Ge", "Si", "Ge", "Si", "Ge", "Si", "Ge", "Si", "Ge", "Si", "Ge", "Si", "Ge", "Si", "Ge"], "cell": [[11.1062, -8.3296, -8.3296], [11.1062, -8.3296, 8.3296], [-11.1062, -8.3296, 8.3296]], "positions": [[18.17, -9.59, 1.07], [15.28, -9.72, -1.39], [19.4, -10.97, 2.59], [15.26, -12.5, 1.28], [19.45, -13.88, 5.54], [15.28, -15.36, 4.16], [22.19, -11.09, 5.51], [18.16, -12.44, 4.09], [19.44, -16.66, 8.33], [15.27, -18.06, 6.95], [13.88, -5.54, -2.78], [9.73, -6.95, -4.17], [13.89, -8.3, -0.03], [9.7, -9.72, -1.41], [16.65, -5.54, -0.03], [12.49, -6.92, -1.4], [13.81, -11.04, 2.7], [9.7, -12.5, 1.39], [16.79, -8.36, 2.59], [12.42, -9.64, 1.31], [13.82, -13.95, 5.61], [9.69, -15.29, 4.25], [16.74, -11.02, 5.59], [12.41, -12.49, 4.16], [19.46, -8.3, 5.49], [15.32, -9.6, 4.09], [13.89, -16.68, 8.35], [9.55, -17.91, 7.3], [16.69, -13.9, 8.36], [12.43, -15.32, 7.01], [19.46, -11.11, 8.35], [15.29, -12.48, 7.02], [13.89, -19.44, 11.1], [9.73, -20.81, 9.71], [11.1, -5.54, 0.0], [6.95, -6.93, -1.39], [8.32, -11.13, 2.8], [4.18, -12.5, 1.4], [11.08, -8.3, 2.78], [6.95, -9.73, 1.39], [13.89, -5.56, 2.77], [9.7, -6.91, 1.39], [8.28, -13.96, 5.68], [4.2, -15.28, 4.22], [11.07, -11.08, 5.58], [6.96, -12.54, 4.23], [13.88, -8.3, 5.54], [9.71, -9.71, 4.16], [16.68, -5.57, 5.51], [12.49, -6.93, 4.16], [11.1, -13.87, 8.37], [7.06, -15.41, 7.26], [13.88, -11.07, 8.36], [9.72, -12.51, 6.95], [16.67, -8.31, 8.35], [12.51, -9.71, 6.93], [11.03, -16.61, 10.97], [4.18, -20.81, 12.48], [13.89, -13.88, 11.11], [9.57, -15.42, 9.39], [5.56, -8.34, 2.78], [1.38, -9.74, 1.4], [8.33, -5.52, 2.81], [4.16, -6.95, 1.4], [11.1, -2.77, 2.81], [6.94, -4.14, 1.42], [5.55, -11.11, 5.55], [1.39, -12.49, 4.16], [8.32, -8.32, 5.56], [4.17, -9.72, 4.16], [11.11, -5.54, 5.56], [6.94, -6.93, 4.17], [8.33, -11.11, 8.33], [4.15, -12.48, 6.94], [11.12, -8.32, 8.33], [6.94, -9.73, 6.94], [13.91, -5.56, 8.33], [9.73, -6.94, 6.93], [8.37, -13.95, 10.97], [4.17, -15.25, 9.7], [11.12, -11.11, 11.1], [6.93, -12.5, 9.71], [13.9, -8.32, 11.13], [9.74, -9.73, 9.7], [11.1, -13.88, 13.84], [6.96, -15.27, 12.41], [5.57, -2.75, 2.82], [1.4, -4.16, 1.39], [8.33, 0.0, 2.82], [4.19, -1.37, 1.41], [2.75, -8.33, 5.52], [-1.4, -9.7, 4.08], [5.55, -5.55, 5.56], [1.35, -6.96, 4.1], [8.37, -2.69, 5.68], [4.16, -4.16, 4.17], [2.75, -11.1, 8.32], [-1.38, -12.48, 6.93], [5.52, -8.35, 8.31], [1.36, -9.71, 6.92], [8.35, -5.53, 8.3], [4.14, -6.95, 6.91], [11.12, -2.78, 8.3], [6.94, -4.16, 6.93], [5.55, -11.11, 11.1], [1.38, -12.49, 9.73], [8.35, -8.35, 11.1], [4.14, -9.73, 9.72], [11.1, -5.55, 11.1], [7.01, -7.01, 9.64], [8.33, -11.13, 13.85], [4.16, -12.49, 12.49], [11.11, -8.33, 13.89], [6.94, -9.73, 12.49], [8.32, -13.89, 16.65], [4.19, -15.27, 15.26], [5.56, 2.77, 2.81], [1.41, 1.4, 1.4], [2.78, -2.77, 5.55], [-1.41, -4.21, 4.1], [5.63, 0.05, 5.67], [1.39, -1.39, 4.17], [-0.03, -8.34, 8.32], [-4.08, -9.64, 6.99], [2.73, -5.59, 8.3], [-1.39, -6.93, 6.92], [5.59, -2.73, 8.34], [1.37, -4.16, 6.91], [2.72, -8.37, 11.11], [-1.39, -9.71, 9.75], [5.62, -5.62, 11.02], [1.36, -6.96, 9.72], [2.78, -11.11, 13.89], [-1.41, -12.45, 12.56], [5.58, -8.36, 13.91], [1.34, -9.71, 12.57], [5.57, -11.12, 16.66], [1.41, -12.51, 15.28], [-0.03, -2.79, 8.31], [-4.16, -4.18, 6.92], [-0.05, -5.6, 11.12], [-4.15, -6.93, 9.75], [-0.11, -8.4, 14.01], [-4.15, -9.7, 12.57]]}}, "run_times": ["r²SCAN relaxation of the crystal's own cell in VASP (2 atoms): 33 s on 16 vCPUs (AMD EPYC).", "r²SCAN relaxation in VASP (144 atoms): 229 s on 32 vCPUs (AMD EPYC).", "a leg of a r²SCAN trajectory in VASP, 13 runs (144 atoms): 326 to 3,657 s each on 32 vCPUs (AMD EPYC, Intel Xeon).", "r²SCAN relaxation after a trajectory, in VASP (144 atoms): 449 s on 32 vCPUs (Intel Xeon).", "single points in VASP (r²SCAN, PBEsol, RPBE), 3 runs (144 atoms): 112 to 155 s each on 32 vCPUs (AMD EPYC, Intel Xeon).", "single point in VASP (r²SCAN), 4 runs (144 atoms): 242 to 338 s each on 32 vCPUs (AMD EPYC, Intel Xeon).", "single points in VASP (r²SCAN, HSE06), 3 runs (144 atoms): 1,211 to 1,625 s each on 32 vCPUs (AMD EPYC, Intel Xeon).", "r²SCAN single point in VASP, with Bader's charges by critic2 (144 atoms): 173 s on 32 vCPUs (AMD EPYC)."]}